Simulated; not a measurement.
{"step": "Co(CH2CHCH2)(CO)3* + O* → Co(CH2CHCH2)(CO)2* + CO2*", "face": "Co(0001)", "about": "Part of a network of reactions for the thermal atomic layer deposition of Co on itself. The slab was cut from the crystal at rev-vdW-DF2's lattice (a = 2.478, c = 4.003 Å), and is 6.0 Å thick, with its lowest 50% of atoms held. It's a magnet in rev-vdW-DF2, with up to 1.7 μB on an atom, and the learned potentials that proposed its structures take no spin. In rev-vdW-DF2's tests of this slab with Cl, CO and an adatom, a finer k-mesh than the energies' moved an energy of adsorption by up to 0.02 eV (1.2%), a wider cell (where the site was the same) by 0.01 eV (0.7%), and more held layers by 0.02 eV (0.9%), where the percentages are of those energies' mean size. r²SCAN+rVV10 makes the clean slab a stronger magnet than rev-vdW-DF2 does (1.80 μB an atom against 1.67), and can stand apart on it: counted from CH₄ and H₂, it puts a C atom 0.67 eV higher, against at most 0.13 on the pure metals without spin.", "method": "Plane-wave PAW DFT in our DFT code. rev-vdW-DF2 made the structures and vibrations, from starts that learned potentials proposed, and r²SCAN+rVV10, optB88-vdW and RPBE are single points on those structures. optB88-vdW is close kin to rev-vdW-DF2, so their agreement shows little, and RPBE has no dispersion, so it binds large fragments too weakly. A star marks what is adsorbed. Each fragment is alone in its cell on a clean face, where a film that grows is crowded and rough. Energies are electronic, with no zero-point energy unless they say so. The slab is Co100, with its lowest 50 atoms held, in a cell of 1.33 nm² by 22.5 Å, with a dipole correction. Its k-mesh is 2×2 shifted for structures and 2×2 shifted for energies, which are extrapolated from a Gaussian smearing of 0.2 eV. Each energy had a search for lower electronic states. rev-vdW-DF2's also tested for a magnet, and the other methods have spin only where it found one. Wavenumbers are with the slab held still, so by the reduced mass the stretch of a bond to one of its atoms is too low, by up to about half where that atom is much the lighter. Reactants and products are each at their lowest found, and apart, from runs that aren't among those timed here. For a metal complex that any cycle doses, a whole silane, H2, O2, O3 and N2O, that is only among the forms in which it lands from the gas. Atoms count as bonded within 1.22 times the sum of their covalent radii plus 0.1 Å, and hollows of different stacking aren't told apart.", "search": "The learned potential PET-MAD began 36 scans and 80 guesses with the bonds half made, and refined the lowest. Another learned potential climbed from 32 copies of the lowest tops. DFT tried 1 of the lowest paths, and a lower one may exist. Moves between sites and conformers are taken to be faster than the step. One calculator jumped between all these structures, which is the likely cause of any warning on its trajectory's energy.", "known_errors": ["Against 15 barriers of small molecules on Ru, Rh, Ir and NiAl, derived from measurements (three are those of functionals that match molecular beams, one of them RPBE), the mean absolute error was 0.41 eV (46% of the mean size) in rev-vdW-DF2, 0.50 (55%) in r²SCAN+rVV10, 0.35 (39%) in optB88-vdW and 0.16 (18%) in RPBE. On average rev-vdW-DF2 put the 7 from the gas 0.56 eV (77%) too low, the 5 splittings on the surface 0.29 eV (31%) too low and the 3 recombinations 0.28 eV (22%) too high. In rev-vdW-DF2, 29 differences between them of over 0.2 eV (0.87 on average) were 58% off, and 86% had the right sign. So rev-vdW-DF2 missed our pass mark (0.2 eV and 25%, with differences under 50% off and 85% right in sign). RPBE met it. Trends between faces are barely tested. No measured case had a halogen, a precursor or a large ligand, or was on Mo or a silicide.", "In all 26 whole reactions that were checked against tabulated enthalpies (of metal halides, carbonyls and RuO₄), all four methods put the way from the gaseous precursor to the film too far uphill, by a mean 1.6 to 1.9 eV a molecule (47% to 57% of the mean size). Their spread doesn't show this error, and how it's shared among the steps is unknown.", "A random 162 steps were searched again on PET-MAD alone, about three times as hard and from another seed. In rev-vdW-DF2 its top was over 0.1 eV lower (about 14% of a typical barrier) in 24, and that much higher in 11. Only 10 of the lower ones were converged saddles that lead to the products, and those were at most 0.5 eV lower.", "As a test of the program alone, VASP made r²SCAN+rVV10 single points on the same structures for 1099 steps of smaller fragments without spin. Its barriers differed from our DFT code's by a mean 0.004 eV (0.6% of their mean size), and by at most 0.03."], "outcome": "The top is a saddle that was converged on DFT's forces, with a negative curvature along its mode. DFT relaxations from its two sides gave the structures before and after it. Those could stop at 0.05 eV/Å, so either may be a shelf and no true minimum. It's the highest point of a path of several stages, not all of which DFT followed.", "top_above_the_reactants_eV": {"rev-vdW-DF2": 1.43, "r²SCAN+rVV10": 1.14, "optB88-vdW": 1.43, "RPBE": 1.43, "range": "0.29 eV, 21% of their mean size (0.29 eV without RPBE)"}, "reaction_energy_eV": {"rev-vdW-DF2": 0.68, "r²SCAN+rVV10": 0.71, "optB88-vdW": 0.67, "RPBE": -0.06, "range": "0.77 eV, 145% of their mean size (0.04 eV without RPBE)", "signs": "differ, but only by RPBE's"}, "rates": {"about": "By transition-state theory, at kT/h over the highest in free energy of the top and the two sides, with no tunnelling, diffusion or count of equivalent paths. Where two fragments meet, a constant is per site, and is to be multiplied by both coverages. The adsorbate's atoms vibrate harmonically on a rigid slab, with imaginary modes and those under 50 cm⁻¹ raised to that, which understates the entropy of what is loosely bound.", "°C": [200, 300, 400], "forward": {"rev-vdW-DF2_zero_point_change_to_the_top_eV": 0.01, "rev-vdW-DF2_prefactor_over_the_top_at_300_°C_per_s": "4.3e+12", "log10_rate_constant_per_s": {"rev-vdW-DF2": [-2.7, -0.1, 1.8], "r²SCAN+rVV10": [0.4, 2.5, 4.0], "optB88-vdW": [-2.7, 0.0, 1.9], "RPBE": [-2.7, 0.0, 1.8], "range": [3.1, 2.6, 2.2], "range_without_RPBE": [3.1, 2.6, 2.2]}}, "backward": {"rev-vdW-DF2_zero_point_change_to_the_top_eV": 0.0, "rev-vdW-DF2_prefactor_over_the_top_at_300_°C_per_s": "2.0e+10", "log10_rate_constant_per_s": {"rev-vdW-DF2": [2.3, 3.6, 4.6], "r²SCAN+rVV10": [5.8, 6.5, 7.1], "optB88-vdW": [2.2, 3.6, 4.5], "RPBE": [-5.6, -2.9, -1.0], "range": [11.4, 9.4, 8.1], "range_without_RPBE": [3.6, 2.9, 2.6]}}}, "in_rev-vdW-DF2": {"apart": {"Co(CH2CHCH2)(CO)3*": "Co to 3 Co; C to 1 Co; C to 3 Co (×3); O to 1 Co", "O*": "O to 3 Co", "Co(CH2CHCH2)(CO)2*": "Co to 3 Co; C to 3 Co (×2); C to 1 Co", "CO2*": "no bond to the slab"}, "along_the_path": {"before": {"eV_against_the_top_on_the_structures_mesh": -0.85, "parting_Co1–C14_Å": 1.91, "forming_C14–O16_Å": 2.68, "bonded": "Co to 3 Co; C to 2 Co (×2); H to 1 Co; C to 3 Co; O to 1 Co; O to 3 Co"}, "top": {"eV_against_the_top_on_the_structures_mesh": 0.0, "parting_Co1–C14_Å": 1.91, "forming_C14–O16_Å": 1.71, "bonded": "Co to 3 Co; C to 2 Co (×3); H to 1 Co; O to 1 Co; O to 3 Co"}, "after": {"eV_against_the_top_on_the_structures_mesh": -0.24, "parting_Co1–C14_Å": 2.01, "forming_C14–O16_Å": 1.36, "bonded": "Co to 2 Co; C to 1 Co (×2); C to 2 Co (×2); O to 1 Co (×2); O to 2 Co"}}, "at_the_top": {"bonds_to_the_slab_Å": {"Co1–Co(s)": [2.41, 2.45, 2.73], "C7–Co(s)": [2.08, 2.15], "H8–Co(s)": [1.83], "C12–Co(s)": [1.91, 2.34], "C14–Co(s)": [1.98, 2.37], "O15–Co(s)": [2.12], "O16–Co(s)": [1.88, 1.96, 2.12]}, "own_bonds_Å": {"Co1–C2": 2.05, "Co1–C5": 2.3, "C2–C5": 1.42, "C5–C7": 1.47, "C7–H8": 1.15, "Co1–C10": 1.75, "C10–O11": 1.15, "Co1–C12": 1.88, "C12–O13": 1.21, "Co1–C14": 1.91, "C14–O15": 1.23, "C14–O16": 1.71}, "bader_charge_e": -1.74, "bader_charges_e": {"Co1": 0.53, "C2": -0.09, "C5": -0.11, "C7": -0.3, "C10": 0.97, "O11": -1.11, "C12": 0.55, "O13": -1.11, "C14": 0.77, "O15": -1.14, "O16": -0.89}, "work_function_eV": {"clean": 5.22, "with_it": 5.01}, "d_band_centre_of_the_bonded_atoms_when_clean_eV": -1.39, "moment_of_the_cell_μB": {"clean": 165.6, "with_it": 164.04}, "largest_move_of_a_slab_atom_Å": 0.19, "wavenumbers_cm-1": "397i 54 62 73 92 111 144 146 177 180 204 213 237 264 274 336 351 366 384 416 434 438 465 475 488 539 549 578 696 762 898 921 951 993 1090 1162 1212 1298 1383 1450 1487 1585 2010 2477 2905 2950 3024 3110", "structure_Å": "Co1 0.00 0.00 2.06; C2 -1.05 -0.95 3.53; H3 -1.81 -0.27 3.94; H4 -0.35 -1.36 4.26; C5 -1.41 -1.78 2.44; H6 -0.79 -2.68 2.31; C7 -2.72 -1.85 1.77; H8 -3.09 -2.93 1.85; H9 -3.49 -1.20 2.23; C10 0.78 0.98 3.27; O11 1.28 1.61 4.10; C12 1.60 -0.93 1.72; O13 2.68 -1.23 2.19; C14 -1.38 1.29 1.76; O15 -2.54 1.44 2.12; O16 -0.67 2.80 1.35; Co(s) -1.71 -1.00 0.17; Co(s) 0.78 -1.00 0.00; Co(s) -0.53 1.19 -0.02; Co(s) -3.01 -3.08 0.03; Co(s) 3.24 -0.94 0.06; Co(s) -3.04 1.25 0.07; Co(s) -1.79 3.48 -0.01; Co(s) 0.72 3.37 0.09"}}, "notes": ["Whatever has over nine atoms other than H is in a wider cell than the rest. Each energy is taken against its own cell's clean slab."], "doubts": ["Some of these results are doubtful; see the notes after them."], "notes_on_the_results": {"doubts": ["Co(CH2CHCH2)(CO)3* has a ligand that touches its Co only by another atom than the usual C, which is 2.51 Å away.", "Co(CH2CHCH2)(CO)3* changes the cell's moment by -3.0 μB in rev-vdW-DF2, but by +0.1 in r²SCAN+rVV10, so their magnetic states may differ.", "Co(CH2CHCH2)(CO)2* changes the cell's moment by -2.1 μB in rev-vdW-DF2, but by +0.0 in r²SCAN+rVV10, so their magnetic states may differ.", "The top changes the cell's moment by -1.6 μB in rev-vdW-DF2, but by +1.6 in r²SCAN+rVV10, so their magnetic states may differ."]}, "run_times": ["a search for a fragment's poses with the learned potential PET-MAD (115 atoms): 2,451 s on 16 vCPUs (AMD EPYC).", "a search for a step's saddles with the learned potential PET-MAD (116 atoms): 9,098 s on 16 vCPUs (Intel Xeon).", "rev-vdW-DF2 search for a saddle and its ends in our DFT code, with the learned potential PET-MAD choosing the steps (116 atoms): 15,111 s on 16 vCPUs (Intel Xeon).", "rev-vdW-DF2 relaxation of a slab in our DFT code (100 atoms): 225 s on 16 vCPUs (AMD EPYC).", "rev-vdW-DF2 single point on a slab in our DFT code, with a search for lower electronic states, 3 runs (100 to 116 atoms): 259 to 421 s each on 16 vCPUs (AMD EPYC).", "r²SCAN+rVV10 single point on a slab in our DFT code, with a search for lower electronic states, 2 runs (100 to 116 atoms): 455 to 699 s each on 16 vCPUs (AMD EPYC).", "optB88-vdW single point on a slab in our DFT code, with a search for lower electronic states, 2 runs (100 to 116 atoms): 285 to 341 s each on 16 vCPUs (AMD EPYC).", "RPBE single point on a slab in our DFT code, with a search for lower electronic states, 2 runs (100 to 116 atoms): 281 to 1,116 s each on 16 vCPUs (AMD EPYC, Intel Xeon).", "searches for saddles and their ends with a learned potential, and not DFT (116 atoms): 27 s on one shared H100.", "rev-vdW-DF2 force constants of an adsorbate by finite differences in our DFT code, 3 runs (116 atoms): 1,351 to 1,939 s each on 16 vCPUs (AMD EPYC)."]}